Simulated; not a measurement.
{"formula": "NiPd2Pt2", "space_group": "R-3m", "property": "band gap", "method": {"name": "HSE06, without phonons or spin–orbit coupling", "program": "dft", "known_error": "In our tests HSE06 closed several narrow gaps, of up to 0.3 eV, and an optical one of 0.75 eV. A zero can also be false where the real crystal has a lower symmetry."}, "notes": ["The remaining notes are on the crystal's structure and ground state.", "r²SCAN can give a metal moments that are too large, or that the real one lacks, and can choose the wrong order."], "caution": "The crystal's structure or ground state is in some doubt; see the notes after the results.", "structure": {"cell": {"a": 2.739, "c": 33.359}, "sites": [["Ni", "3a", 0, 0, 0], ["Pd", "6c", 0, 0, 0.1324], ["Pt", "6c", 0, 0, 0.395]], "relaxed_in": "r²SCAN", "starting_structure": "a calculated one from the Alexandria database"}, "values": {"band_gap_eV": 0.0}, "ground_state": {"method": "r²SCAN", "program": "dft", "energy_above_hull_meV_per_atom": 10, "band_gap_eV": 0.0, "band_gap_with_spin_orbit_eV": 0.0, "magnetic_order": "ferromagnetic"}, "notes_on_the_results": {"notes": ["Neither spin has a gap at the Fermi level in HSE06.", "The remaining notes are on the crystal's structure and ground state.", "Another structure of this formula, one built by analogy with a form of CoPd₂Pt₂, in space group I4/mmm, lies 10 meV per atom below the crystal."]}, "run_times": {"this_property": ["HSE06 single point with band energies (5 atoms, 200 k-points, bands at 5 k-points, spin-polarised): 42 s on 16 vCPUs (AMD EPYC).", "HSE06 single point (5 atoms, 200 k-points, spin-polarised): 20 s on 16 vCPUs (AMD EPYC).", "Together these used 17 vCPU-minutes."]}}